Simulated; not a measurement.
{"formula": "TbHI2", "space_group": "R3m", "property": "effective masses", "method": {"name": "r²SCAN+rVV10 without spin–orbit coupling or phonons, as the bare bands' conductivity masses, averaged over each edge's carriers at 300 K", "program": "Our DFT code and BoltzTraP2 26.3.1", "known_error": "We have no test with 4f electrons in the core, and in our tests against HSE06 with spin–orbit coupling, r²SCAN's mean masses were 8% off for the electrons of 12 semiconductors and 13% off for the holes of nine, which were mostly too light."}, "notes": ["A carrier's mass is the harmonic mean over directions.", "The distance to the next band is the least at one k-point, among the states within 0.1 eV of the edge.", "Spin–orbit coupling on its heavy atoms can change the masses markedly.", "Real 4f levels, which are left out, can lie within the gap, and then take the place of a band edge.", "Coordinates of k are in the reciprocal axes of the conventional cell.", "The remaining notes are on the crystal's structure and ground state.", "Tb is calculated as trivalent, with its 4f electrons held in the core, so their moment and levels are left out. Its PAW file is pslibrary's, regenerated with an added f projector that was set by agreement with VASP.", "The gap in r²SCAN+rVV10 is usually too narrow, but the 4f levels that are left out, above all Pr's and Tb's, can really lie inside a wide gap, and make the real one narrower still.", "With spin–orbit coupling a gap in r²SCAN+rVV10 is usually too narrow, so it needn't be nearer the real one than the gap without.", "The ground state's values with spin–orbit coupling are our DFT code's without it, plus the changes that VASP finds in r²SCAN, since our DFT code can't add it with our PAW files that hold 4f electrons in the core."], "caution": "The crystal's structure or ground state is in some doubt; see the notes after the results.", "structure": {"cell": {"a": 3.987, "c": 23.151}, "sites": [["Tb", "3a", 0, 0, 0], ["H", "3a", 0, 0, 0.3333], ["I", "3a", 0, 0, 0.5754], ["I", "3a", 0, 0, 0.7579]], "relaxed_in": "r²SCAN+rVV10", "starting_structure": "a calculated one from the Open Quantum Materials Database"}, "values": {"electron_mass_mₑ": 0.79, "electron_masses_by_direction_mₑ": {"in the ab plane": 1.2, "along c": 0.47}, "electron_density_of_states_mass_mₑ": 3.7, "effective_density_of_conduction_states_at_300_K_per_cm3": 1.8e+20, "conduction_bottom_at": "near k = (0.12, 0.12, 0)", "distance_to_the_next_conduction_band_eV": 0.56, "hole_mass_mₑ": 1.1, "hole_masses_by_direction_mₑ": {"in the ab plane": 1.3, "along c": 0.79}, "hole_density_of_states_mass_mₑ": 1.8, "effective_density_of_valence_states_at_300_K_per_cm3": 5.8e+19, "valence_top_at": "near k = (0.02, 0.02, 1.5)", "distance_to_the_next_valence_band_eV": 0.38}, "ground_state": {"method": "r²SCAN+rVV10", "program": "our DFT code", "energy_above_hull_meV_per_atom": 0, "magnetic_order_without_4f_moments": "none"}, "notes_on_the_results": {"notes": ["The remaining notes are on the crystal's structure and ground state.", "The ground state's band edges weren't searched for again with spin–orbit coupling, so its gap with that may be too wide."]}, "run_times": {"this_property": ["Our DFT code, r²SCAN+rVV10 single point with band energies, 6 runs (4 atoms, 100 k-points): from 8 s (bands at 1 k-point) to 35 s (bands at 320 k-points) on 4 vCPUs (Intel Xeon), summing to 2.1 min.", "BoltzTraP2, band interpolation and Boltzmann transport (4 atoms, 6 bands, 471 irreducible k-points): 7 s on 4 vCPUs (AMD EPYC).", "Together these used 8.9 vCPU-minutes."]}}